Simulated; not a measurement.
{"formula": "Sr3GaP3", "space_group": "Pnma", "property": "orbital make-up of the electronic states", "method": {"name": "r²SCAN+rVV10, with Löwdin's projections of the states", "program": "our DFT code", "known_error": "In our tests on 61 crystals, our DFT code and VASP agreed within 0.05 eV on a centre and 1 point on a share nine times in ten, but another choice of orbitals often changes a share by 10 to 60% of itself, and typically moves a centre by 0.1 eV, or by 0.3 for an early metal's d and 0.7 for a metal's p."}, "notes": ["Our DFT code projects the states on free atoms' orbitals, made orthogonal by Löwdin's method, and our own script averages over energy, so counts and shares are approximate.", "A shell's centre is the mean energy of the middle 80% of its filled states, over all its element's atoms, and its marks are the means around their 10% and 90% points. Its count includes its share of the bonds, so a formally empty shell has one too.", "Energies are from the valence-band top, and states are counted down to −17 eV. A shell may have gaps between its marks, so its centre is a mean and needn't be a level. Weight in a distant band can pull a mark far out, and the centre too.", "The shares of the highest filled and the lowest empty state are means over any states that are degenerate with them. Those within 0.3 eV can differ, since a flatter band nearby can outweigh that state.", "The rest of the states lies in shells that aren't named, such as most elements' outer s, or in no orbital, as between the atoms. Most metals' empty p shells aren't projected on, so their neighbours' counts and shares take in part of that weight.", "The empty d shell of Sr is projected on for the shares, and not for the counts.", "The d shell of Sr is wide enough to take in part of the neighbours' states, so its weight in the filled states can be too high."], "caution": "The crystal's structure or ground state is in some doubt; see the notes after the results.", "structure": {"cell": {"a": 12.736, "b": 4.252, "c": 13.449}, "sites": [["Sr", "4c", 0.0787, 0.25, 0.1055], ["Sr", "4c", 0.2776, 0.25, 0.2941], ["Sr", "4c", 0.3646, 0.25, -0.001], ["Ga", "4c", 0.0583, 0.25, 0.7044], ["P", "4c", 0.0391, 0.25, 0.3451], ["P", "4c", 0.0897, 0.25, 0.8808], ["P", "4c", 0.2317, 0.25, 0.6267]], "relaxed_in": "r²SCAN+rVV10", "starting_structure": "a guess, made by putting other elements into another crystal's structure, and relaxing or resizing it with learned potentials"}, "values": {"filled_shells": {"Ga 4s": {"electrons_per_atom": 1.1, "centre_eV": -7.08, "lower_mark_eV": -10.6, "upper_mark_eV": -4.8}, "Ga 4p": {"electrons_per_atom": 2.0, "centre_eV": null, "lower_mark_eV": null, "upper_mark_eV": -1.9}, "P 3p": {"electrons_per_atom": 4.5, "centre_eV": -1.61, "lower_mark_eV": -3.7, "upper_mark_eV": -0.6}}, "shares_within_0.3_eV_of_the_valence_band_top_percent": {"P 3p": 84, "Sr 4d": 12, "Ga 4p": 1, "the rest": 3}, "shares_within_0.3_eV_of_the_conduction_band_bottom_percent": {"Sr 4d": 32, "Ga 4p": 21, "P 3p": 15, "Ga 4s": 15, "the rest": 18}, "shares_of_the_highest_filled_state_percent": {"P 3p": 88, "Sr 4d": 10, "the rest": 2}, "shares_of_the_lowest_empty_state_percent": {"Sr 4d": 42, "Ga 4p": 22, "P 3p": 12, "Ga 4s": 10, "the rest": 13}}, "ground_state": {"method": "r²SCAN+rVV10", "program": "our DFT code", "energy_above_hull_meV_per_atom": 24, "magnetic_order": "none"}, "notes_on_the_results": {"notes": ["Part of Ga 4p lies far down, among the s bands, which pull its lower mark down to −9.5 eV, and can pull its centre too, which comes out at −4.51 eV, so neither is given as a value.", "The remaining notes are on the crystal's structure and ground state.", "The crystal lies 24 meV per atom above another structure of this formula, a measured one (COD 1540505) in space group Cmce.", "At its size, the gap in r²SCAN+rVV10 is typically 20 to 40% too narrow, by our tests, and can be under half the real one."]}, "run_times": {"this_property": ["Our DFT code, r²SCAN+rVV10 single point with density of states, 2 runs (28 atoms, 63 k-points, 325-point k-mesh for the density of states): 87 to 98 s each on 16 vCPUs (AMD EPYC).", "Of these, the runs added for the analysis of the shells (methods run: r²SCAN+rVV10) used 26 vCPU-minutes.", "Of these, the runs added for the analysis of the band edges (methods run: r²SCAN+rVV10) used 23 vCPU-minutes.", "A calculation may also rest on runs that weren't added for it."]}}